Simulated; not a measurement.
{"formula": "AgZrTeO6", "space_group": "C2/c", "property": "effective masses", "method": {"name": "r²SCAN without spin–orbit coupling or phonons, as the bare bands' conductivity masses, averaged over each edge's carriers at 300 K", "program": "The DFT code and BoltzTraP2 26.3.1", "known_error": "We have no test on magnets, whose masses depend strongly on the functional."}, "notes": ["A carrier's mass is the harmonic mean over directions.", "The distance to the next band is the least at one k-point, among the states within 0.1 eV of the edge.", "The moments are held in their order, which a real crystal may have lost at 300 K. Another order, even of nearly the same energy, can halve or double a heavy mass.", "The remaining notes are on the crystal's structure and ground state.", "r²SCAN can choose the wrong magnetic order, or give one to a crystal that really has none."], "caution": "Some of these results are doubtful; see the notes after them.", "structure": {"cell": {"a": 5.179, "b": 9.849, "c": 9.486, "beta": 91.47}, "sites": [["Ag", "4a", 0, 0, 0], ["Zr", "4e", 0, 0.2993, 0.25], ["Te", "4e", 0, 0.6226, 0.25], ["O", "8f", 0.1525, 0.4736, 0.3567], ["O", "8f", 0.1775, 0.2444, 0.86], ["O", "8f", 0.1983, 0.1405, 0.3674]], "relaxed_in": "r²SCAN", "starting_structure": "a calculated one from the Alexandria database"}, "values": {"electron_mass_mₑ": 2.4, "electron_masses_by_direction_mₑ": {"at 17° from [101]": 1.3, "along b": 2.6, "at 16° from [10−1]": 11}, "electron_density_of_states_mass_mₑ": 3.7, "effective_density_of_conduction_states_at_300_K_per_cm3": 1.8e+20, "distance_to_the_next_conduction_band_of_its_spin_eV": 0.04, "hole_mass_mₑ": 2.7, "hole_masses_by_direction_mₑ": {"at 15° from [101]": 1.4, "along b": 4.5, "at 18° from [10−1]": 5.4}, "hole_density_of_states_mass_mₑ": 4.3, "effective_density_of_valence_states_at_300_K_per_cm3": 2.3e+20, "distance_to_the_next_valence_band_of_its_spin_eV": 0.0}, "ground_state": {"method": "r²SCAN", "program": "dft", "energy_above_hull_meV_per_atom": 87, "magnetic_order": "antiferromagnetic"}, "notes_on_the_results": {"notes": ["The gap of these bands, 0.64 eV, is well under HSE06's, 1.95, so their edges may be other states than the real ones, or have other shapes.", "The magnetic cell is twice as large as the crystal's primitive cell. That folds the bands, so the next band can be the same one, brought from another wavevector.", "The remaining notes are on the crystal's structure and ground state.", "The crystal's relaxation began in space group P-31c with 18 atoms in the primitive cell, and didn't keep that symmetry.", "Against the structure on which the magnetic orders were first compared, the lowest one's relaxation strains the crystal by up to 5.1% and shifts atoms by up to 0.53 Å.", "Without a U, the gap in r²SCAN of a compound with moments on an open d shell can be several times too narrow."]}, "run_times": {"this_property": ["r²SCAN single point with band energies, 9 runs (36 atoms, 384 k-points, spin-polarised): from 74 s (bands at 38 k-points) to 4.0 min (bands at 262 k-points) on 16 vCPUs (AMD EPYC), summing to 27 min.", "BoltzTraP2, band interpolation and Boltzmann transport (36 atoms, 8 bands, 526 irreducible k-points): 17 s on 4 vCPUs (AMD EPYC).", "Together these used 7.3 vCPU-hours."]}}